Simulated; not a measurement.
{"formula": "Sc2HfSi2", "space_group": "P4/mbm", "property": "magnetic ground state among collinear orders", "method": {"name": "r²SCAN", "program": "dft", "known_error": "On metals with no moment on V to Ni or in an f shell in our tests, it told rightly whether a magnet has a net moment or is an antiferromagnet in 4 of 7, gave moments to 7 of 18 that have no magnetic order, and made weak magnets' moments several times too large. Its competing phases and elements may have used any of our builds. Put on one zero, their energies agreed within 0.13 meV per atom in nine of ten, but about one magnetic run in fifty ended in another state."}, "notes": ["The moments are spins alone, and a site's is that within a sphere whose radius is about 0.4 of its atom's shortest bond.", "The values with spin–orbit coupling rest on a further run, with no atom moved and the spins started along c. All the others leave it out."], "caution": "Some of these results are doubtful; see the notes after them.", "structure": {"cell": {"a": 7.024, "c": 3.833}, "sites": [["Sc", "4g", 0.1738, 0.6738, 0], ["Hf", "2b", 0, 0, 0.5], ["Si", "4h", 0.3752, 0.8752, 0.5]], "relaxed_in": "r²SCAN", "starting_structure": "a calculated one from the Alexandria database"}, "values": {"magnetic_order": "ferromagnetic", "kind_of_order_is_decided_in_this_method": false, "net_moment_μB_per_formula_unit": 0.47, "magnetisation_T": 0.058, "site_moments_μB": {"Sc": 0.05, "Hf": 0.12}, "spin_polarisation_at_fermi_level_percent": -16, "with_spin_orbit": {"sizes_of_spin_moments_μB": {"Hf": 0.16}, "net_spin_moment_μB_per_formula_unit": 0.63}, "without_it_on_the_same_k_points": {"sizes_of_spin_moments_μB": {"Hf": 0.16}, "net_spin_moment_μB_per_formula_unit": 0.66}, "list_of_orders": [{"order": "parallel spins", "energy_meV_per_magnetic_atom": 0}, {"order": "no moments", "energy_meV_per_magnetic_atom": 3.4}]}, "ground_state": {"method": "r²SCAN", "program": "dft", "energy_above_hull_meV_per_atom": 98}, "notes_on_the_results": {"notes": ["By their coarse meshes of k-points, the list's energies can be several meV off.", "The polarisation is averaged over about 0.1 eV, and is negative since it favours the minority spin.", "The magnetic order is undecided, since the lowest states are too close to rank with confidence. One of them has no moments, and the values are for another. DFT often gives a metal weak moments that the real one lacks, so this one's may not be real.", "This is the lowest state found from six collinear starts. The list's distances and energies, per Hf, are from rougher runs with fewer k-points, on the structure relaxed from parallel spins. With the full k-points, and relaxed only where that promised a gain, the best other state lies 3.1 meV per Hf higher. Most of the moment lies outside the spheres of the atoms that count as magnetic, so these energies aren't couplings between those atoms' spins.", "Its states at the Fermi level have no value with spin–orbit coupling, since the ground state and the further runs with it and without it don't all have the same net moment, which may or may not be the coupling's doing."]}}